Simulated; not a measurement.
{"formula": "CaTaBO5", "space_group": "C2/c", "property": "Bader charges", "method": {"name": "r²SCAN, with Bader's analysis of the density", "program": "our DFT code", "known_error": "In our tests on over 100 crystals, our DFT code's and VASP's mean charges of an element differed by 0.01 e in the median, and by about 0.3 e at most, in perchlorates, where our DFT code's match a calculation with all the electrons."}, "notes": ["Sites are numbered by element in the order of the structure's list, and are given only where an element's atoms differ by 0.05 e or more.", "A Bader charge is not an oxidation state: in a salt it's usually smaller, and in an alloy it also counts how the atoms share the space.", "Our own script averages the atoms' charges, and gives any maximum of the density on a bond between two like atoms of a non-metal or metalloid to those atoms.", "The values leave out spin–orbit coupling.", "The remaining notes are on the crystal's structure and ground state.", "In a wide-gap oxide of Ti, V, Nb, Ta, Mo or W, the gap in r²SCAN is typically 0 to 15% below the measured edge of absorption, by our tests."], "structure": {"cell": {"a": 6.432, "b": 8.408, "c": 7.173, "beta": 114.37}, "sites": [["Ca", "4e", 0, 0.3428, 0.25], ["Ta", "4a", 0, 0, 0], ["B", "4e", 0, 0.6833, 0.25], ["O", "4e", 0, 0.0818, 0.25], ["O", "8f", 0.0958, 0.2146, 0.6321], ["O", "8f", 0.1786, 0.4246, 0.8969]], "relaxed_in": "r²SCAN", "starting_structure": "a calculated one from the Alexandria database"}, "values": {"mean_charges_e": {"Ca": 1.62, "Ta": 3.05, "B": 2.43, "O": -1.42}, "charges_of_unlike_sites_e": {"O1": -1.28, "O2": -1.46, "O3": -1.45}, "mean_basin_volumes_Å3": {"Ca": 11.8, "Ta": 8.8, "B": 1.3, "O": 13.3}}, "ground_state": {"method": "r²SCAN", "program": "our DFT code", "energy_above_hull_meV_per_atom": 89, "magnetic_order": "none"}, "run_times": {"this_property": ["Our DFT code, r²SCAN single point with Bader charges (16 atoms, 245 k-points): 15 s on 16 vCPUs (AMD EPYC)."]}}